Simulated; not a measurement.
{"formula": "Ce3Co11B4", "space_group": "P6/mmm", "property": "magnetocrystalline anisotropy and orbital moments", "method": {"name": "r²SCAN with spin–orbit coupling, by second variation with a local stand-in for r²SCAN's exchange–correlation kernel in the spins' response", "program": "dft", "known_error": "On 20 ferromagnetic metals in our tests, given their measured structures and orders, it had the measured easy direction for 15 and the anisotropy constant within a factor of two for 10, but another order can reverse its sign."}, "notes": ["Orbital moments are means over a site's atoms, within atomic spheres, in second variation, and positive where parallel to the atom's spin.", "The finest k-mesh has 6,912 points, with 123 empty bands and a smearing of 0.1 eV.", "The anisotropy is for 0 K, and includes the dipolar energy. We haven't tested the orbital moments against measurements.", "The remaining notes are on the crystal's structure and ground state.", "r²SCAN leaves the 4f electron of trivalent Ce at the Fermi level, which can make an insulator a metal. A partly filled 4f shell has several states in r²SCAN, and a calculation can end in one that is up to 0.1 eV per atom above the lowest. r²SCAN puts the magnetic metals Cr, Fe and Co too low in energy beside many of their compounds, so one that has been made can seem unstable, most of all where that element is among its competing phases.", "r²SCAN can give a metal moments that are too large, or that the real one lacks, and can choose the wrong order."], "caution": "Some of these results are doubtful; see the notes after them.", "values": {"anisotropy_constant_MJ_per_m3": -0.58, "anisotropy_energy_meV_per_magnetic_atom": -0.07, "easy_plane_at_right_angles_to": "c", "direction_is_clear_of_the_k_point_error": true, "field_that_turns_it_out_of_the_plane_T": 3.7, "spin_magnetisation_T": 0.39, "orbital_moments_μB": {"spins along c": {"Ce1": -0.318, "Ce2": -0.112, "Co1": 0.134, "Co2": 0.004, "Co3": 0.052}, "spins along a": {"Ce1": -0.215, "Ce2": -0.161, "Co1": 0.082, "Co2": 0.009, "Co3": 0.06}}}, "measured": ["Measured: saturation moment per atom 0.271 μB (20 K, neutron diffraction)."], "structure": {"cell": {"a": 5.082, "c": 9.59}, "sites": [["Ce", "1a", 0, 0, 0], ["Ce", "2e", 0, 0, 0.3415], ["Co", "2c", "1/3", "2/3", 0], ["Co", "3g", 0.5, 0, 0.5], ["Co", "6i", 0.5, 0, 0.2036], ["B", "4h", "1/3", "2/3", 0.3505]], "relaxed_in": "r²SCAN", "starting_structure": "a measured one from the Crystallography Open Database"}, "ground_state": {"method": "r²SCAN", "program": "dft", "energy_above_hull_meV_per_atom": 14, "magnetic_order": "ferrimagnetic", "kind_of_order_is_decided_in_this_method": false}, "notes_on_the_results": {"notes": ["In the calculated order, spins are parallel out to 2.54 Å, and opposed in all of the Ce2–Co3 pairs at 2.86 Å and in all of the Ce1–Co1 pairs at 2.93 Å. That leaves out the Co atoms with smaller moments. An element's sites are numbered as they come in the structure. The real crystal's pattern can be another.", "Spin–orbit coupling is added to the collinear state by second variation. In r²SCAN the spin moments within atomic spheres are Ce1 −1.01, Ce2 −0.59, Co1 1.92, Co2 0.17, Co3 1.14 μB. The magnetic atoms are taken to be those of Ce1, Ce2, Co1 and Co3.", "The spins lie in the plane at right angles to c. Along c they cost 0.070 meV per magnetic atom more, so K = −0.58 MJ/m³, to within about 0.21 from the k-points and their smearing.", "In meV per magnetic atom, the energy along a less that along c is made of −0.073 from spin–orbit coupling in second variation and +0.003 from the dipolar fields of every atom's moment (without a sample's shape). Half the change in each element's spin–orbit energy is Ce −0.143, Co +0.065, B +0.000. That splits what two elements cause together equally between them, and would add up to the first part if second order were exact.", "As a magnet it has no easy axis, and so no magnetic hardness.", "The DFT code's own check of how the spins respond is poor here, so second variation may be far off a self-consistent result.", "The remaining notes are on the crystal's structure and ground state.", "The magnetic order is undecided, since the lowest states are too close to rank with confidence."]}, "run_times": {"this_property": ["r²SCAN single point with force-theorem magnetic anisotropy, 3 runs (18 atoms, 256 k-points, spin-polarised): from 66 s to 5.5 min (6,912-point k-mesh for the non-self-consistent bands) on 16 vCPUs (AMD EPYC), summing to 9.1 min.", "pymatgen, Ewald sums of magnetic dipoles: 1 s on 4 vCPUs (AMD EPYC).", "Together these used 2.4 vCPU-hours."]}}